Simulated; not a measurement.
{"property": "formation energy and charge levels of a defect in a 2D semiconductor or insulator", "host": "monolayer MoTe₂ (2H)", "formula": "MoTe2", "defect": "an adatom of Zn", "symbol": "Zn_ad", "series": ["Adatoms on monolayer MoTe₂, with what is put in changing", "Monolayers with Zn as an adatom, with the host changing"], "method": "Plane-wave PAW DFT in our DFT code, on a free-standing monolayer that repeats only in its plane, with no symmetry and no vibrations. r²SCAN+rVV10 made 94 rough relaxations in a cell of 36 sites at one k-point, from different sites, remade bonds, random moves and net spins, and from the lowest neutral shapes among 120 relaxations in a learned potential. The search had no starts from the learned potential PET-MAD. In 3,051 other cases its starts gave a neutral form over 0.1 eV (4% of a typical gap) below the other first starts' in 1.0%, and such a form of another defect in 2.4%. That test covered only neutral states. r²SCAN+rVV10 relaxed the lowest few at each charge in the main cell of 108 sites at Γ, and HSE06, which has no dispersion here, relaxed the lowest few of those, and each charge's shape at the next. r²SCAN+rVV10 also tried HSE06's lowest. rev-vdW-DF2 relaxed only r²SCAN+rVV10's lowest, or failing that HSE06's. Each of these three functionals has its own lattice, which is held. Forces were brought under 0.025 eV/Å. The charges from −2 to +2 were tried. The screened hybrid is a single point on HSE06's structure. It is r²SCAN with a share of exact exchange that follows the sheet's calculated screening, from 5% at short range to 100% at long range. Spin–orbit coupling is only in the values that name it, which are single points with any moment along the normal. Each listed charge's lowest state in the main cell was tested by our DFT code's search for lower electronic states. A charged cell is corrected to a lone defect by our own form of the dielectric-slab correction (after Komsa and others, Phys. Rev. X 4, 031044), with r²SCAN+rVV10's static polarisabilities and the far atoms' potentials.", "lab_check_and_known_error": "This kind missed its lab check for levels, sites and ionisation energies, and passed it for the type of doping. The levels were measured by tunnelling in Mo and W dichalcogenides on substrates, while these sheets are free, and are themselves uncertain by 0.1 to 0.35 eV. With spin–orbit shifts added, HSE06's one-electron levels missed 21 measured depths by 0.30 eV on average (14% of the gap, against a mark of 10%), mostly by being shallower, and ordered 87% of clearly different pairs rightly. Its charge transition levels missed 12 by 0.29 eV (15%), the screened hybrid's by 0.27 (14%), and both ordered only 55% rightly. HSE06 had the measured type of doping in 24 of 26 cases, and the site, shape or spin in 10 of 14, some of them measured on thicker crystals, and two hosts' ionisation energies missed by 3% on average. Before doubtful measurements were set aside those were 25 of 29, 10 of 15 and, for three hosts, 6%. No formation energy was checked against a measurement. In r²SCAN+rVV10, and mostly in Mo and W dichalcogenides, a cell about twice as large moved formation energies and levels by 0.02 eV on average (under 1% of the mean energy or gap), though a shallow carrier's can move by 0.2. In that functional VASP repeated 49 formation energies to 0.02 eV on average (0.7% of their mean size), and 99 levels to under 0.01 eV (0.3% of the gap). In 59 cases from across this kind, a search with three times the starts found an HSE06 state that was over 0.1 eV lower (4% of a typical gap) at 10 of 195 charges, by up to 0.85 eV, though at none in a Mo or W dichalcogenide.", "definitions": "A defect counts as named while its guests stay near their sites and no other atom leaves its own by most of a bond. Other defects of the same atoms, such as swaps, weren't searched in full. Charge transition levels are thermodynamic, between the lowest shapes and spins found at each charge, and include the weakly screened energy of charging a sheet in vacuum. Of the band gaps, only the screened hybrid's and G₀W₀'s have that energy too, so a level just beyond another method's edge (a negative depth) can be inside a free sheet's gap. The screened hybrid's depths can be a few tenths of an eV too large, as its gap is mostly wider than G₀W₀'s and lacks spin–orbit coupling. A substrate or a dielectric would narrow the gap, and make donors and acceptors shallower. A carrier spreads over the cell if its mean weight on the outer half of the atoms is over 60% of that on all. A charge that is only such a carrier isn't counted, and a method that doesn't hold a charge has no value for its levels. A defect that is positive at mid-gap acts as a donor, and one that is negative as an acceptor, while a neutral one may still be a deep trap. There two charges are given where a level lies within 0.1 eV, and a neutral defect's spread carrier counts as given up. The screening length is 2π times the in-plane polarisability. One-electron levels are Kohn–Sham eigenvalues above that method's valence band, aligned by the far atoms with no charge correction. They're among the ten bands on either side of the last filled one, less those that spread over the cell. Without spin or spin–orbit coupling each holds two electrons. HSE06's solid reservoirs have r²SCAN+rVV10's cells, which are scaled to its own minimum unless they hold layers, chains or molecules. In a limit that is rich in one of the host's elements, the monolayer sets the other's, and no further compound is considered. A method in which the monolayer is unstable against its elements has no such limits. Heights count from the bent sheet, and nearest atoms are in Å from the defect's middle, with z along the normal. Moments are Hirshfeld's. A small v is a vacancy.", "notes": ["Zn_ad(+1) is counted, in r²SCAN+rVV10 and the runs that start from it, with another shape. There: One Zn lies 1.84 Å beyond the sheet's outer plane of atoms, in line with a site of Mo along the normal, with 3 Te at 2.79 Å.", "Zn_ad(0) is counted, in r²SCAN+rVV10 and the runs that start from it, with another shape. There: One Zn lies 2.78 Å beyond the sheet's outer plane of atoms, in line with a site of Mo along the normal, with 3 Te at 3.45 Å.", "Zn_ad(0) ended with another shape in rev-vdW-DF2 than it started with.", "In HSE06 the level to the charge +2 lies well inside the valence band, and isn't listed.", "At the charge -1, r²SCAN+rVV10 didn't hold a further electron at the defect.", "At the charge -2, r²SCAN+rVV10 didn't hold a further electron at the defect.", "In the screened hybrid the charge +1 is stable over less than 0.15 eV, which is within the method's error."], "host_values": {"lattice_constants_Å": {"HSE06": [3.512], "r²SCAN+rVV10": [3.54], "rev-vdW-DF2": [3.538]}, "bonds_in_HSE06_Å": {"Mo–Te": [2.7]}, "band_gap_eV": {"HSE06": 1.57, "screened hybrid": 1.9, "r²SCAN+rVV10": 1.17, "rev-vdW-DF2": 1.11, "r²SCAN+rVV10 with spin–orbit coupling": 1.04, "G₀W₀ from r²SCAN, on HSE06's structure": 1.67}, "valence_band_from_the_vacuum_eV": {"HSE06": -5.22, "screened hybrid": -5.4, "r²SCAN+rVV10": -5.08, "rev-vdW-DF2": -5.08, "r²SCAN+rVV10 with spin–orbit coupling": -4.95}, "static_screening_length_in_r²SCAN+rVV10_Å": 67.6, "carriers_trapped_by_the_perfect_sheet": {"about": "In the same cells and methods, the sheet with no defect was searched for a pair of holes or of electrons that traps itself, from joined atoms and broken bonds, and in HSE06 for a single carrier, from a few distortions. A positive depth means that they are lower trapped than in the band, and a negative one that the state is metastable. No barrier to trapping was calculated, and none of this was checked against a measurement.", "states": [{"carriers": "an electron", "structure_in_HSE06": "No bond is made or broken. The largest moment is 0.78 μB, on Mo.", "transition": "(0/-1)", "below_the_conduction_band_eV": {"HSE06": -0.06, "screened hybrid": 0.02}}, {"carriers": "two electrons", "structure_in_HSE06": "No bond is made or broken. The largest moment is 0.80 μB, on Mo.", "transition": "(0/-2)", "below_the_conduction_band_eV": {"HSE06": -0.33, "screened hybrid": -0.24}}]}, "formation_energy_eV_per_formula_unit": {"HSE06": -1.0, "r²SCAN+rVV10": -0.66, "rev-vdW-DF2": -0.53}}, "formation_energy_when_neutral_eV": {"caution": "Some of these results are doubtful; see the notes after them.", "from hcp Zn": {"HSE06": 1.13, "r²SCAN+rVV10": 1.47, "rev-vdW-DF2": 0.94}, "notes_on_the_results": {"caution": ["At the charge 0, r²SCAN+rVV10 has another shape or spin than HSE06, and rev-vdW-DF2 starts from that."]}}, "energy_released_as_the_free_neutral_atom_joins_the_sheet_eV": {"HSE06": 0.05, "r²SCAN+rVV10": 0.21, "rev-vdW-DF2": 0.16}, "charge_with_the_Fermi_level_at_mid_gap": {"HSE06": "0", "screened hybrid": "0", "r²SCAN+rVV10": "0", "rev-vdW-DF2": "0"}, "charges_stable_within_the_gap": {"HSE06": [0], "screened hybrid": [1, 0]}, "charge_transition_levels": [{"transition": "(+1/0)", "caution": "Some of these results are doubtful; see the notes after them.", "from_the_vacuum_eV": {"HSE06": -5.44, "screened hybrid": -5.35, "r²SCAN+rVV10": -5.29, "r²SCAN+rVV10 with spin–orbit coupling": -5.28}, "above_the_valence_band_eV": {"HSE06": -0.22, "screened hybrid": 0.05, "r²SCAN+rVV10": -0.22, "r²SCAN+rVV10 with spin–orbit coupling": -0.34}, "below_the_conduction_band_eV": {"HSE06": 1.79, "screened hybrid": 1.85, "r²SCAN+rVV10": 1.39, "r²SCAN+rVV10 with spin–orbit coupling": 1.38}, "notes_on_the_results": {"caution": ["At the charge +1, r²SCAN+rVV10 has another shape or spin than HSE06, and rev-vdW-DF2 starts from that. At the charge 0, r²SCAN+rVV10 has another shape or spin than HSE06, and rev-vdW-DF2 starts from that. At the charge +1 the carrier is lower when spread over the cell in HSE06, where a higher state that holds it is counted."]}}], "agreement_of_the_methods": "HSE06, r²SCAN+rVV10 and rev-vdW-DF2 agree on the sign of the formation energy from the elements, and span 0.53 eV, or 36% of the largest. HSE06, screened hybrid, r²SCAN+rVV10 and rev-vdW-DF2 agree on its charge at mid-gap. From the vacuum, the 3 functionals' (+1/0) levels span 0.15 eV, or 10% of HSE06's gap.", "states": [{"charge": 1, "method": "HSE06", "net_spin_μB": 1, "structure": "One Zn lies 2.08 Å beyond the sheet's outer plane of atoms, in a hollow, with 3 Te at 2.94 Å.", "largest_moments_μB": ["Zn 0.42", "Mo 0.25", "Mo 0.25", "Mo 0.25", "Mo -0.09", "Mo -0.09", "Mo -0.09"], "Bader_charges_e": ["Zn +0.40"], "one_electron_levels_in_the_gap_eV": {"HSE06": ["0.51: down, empty, 35% on Mo, 33% on Zn, 32% on Te"], "r²SCAN+rVV10 with spin–orbit coupling": ["0.22: empty"]}, "charge_correction_eV": 0.71, "nearest_atoms": ["Zn 0.00 0.00 3.90", "Te 1.78 1.03 1.80", "Te 0.00 -2.06 1.80", "Te -1.78 1.03 1.80", "Mo 1.76 -1.02 0.05", "Mo 0.00 2.04 0.05", "Mo -1.76 -1.02 0.05"], "next_states_found": [{"higher_by_eV": {"HSE06": 0.01}, "net_spin_μB": 1, "structure": "One Zn lies 1.97 Å beyond the sheet's outer plane of atoms, in line with a site of Mo along the normal, with 3 Te at 2.86 Å."}]}, {"charge": 0, "method": "HSE06", "net_spin_μB": 0, "structure": "One Zn lies 3.34 Å beyond the sheet's outer plane of atoms, in line with a site of Mo along the normal, with 3 Te at 3.90 (×2) and 3.92 Å. No covalent bond's length joins the Zn to the sheet.", "Bader_charges_e": ["Zn +0.03"], "one_electron_levels_in_the_gap_eV": {"HSE06": [], "r²SCAN+rVV10 with spin–orbit coupling": []}, "nearest_atoms": ["Zn 0.00 0.00 5.13", "Te 1.74 -1.03 1.79", "Te -0.02 2.02 1.79", "Te -1.78 -1.03 1.79", "Mo -0.02 -0.01 0.01"], "next_states_found": [{"higher_by_eV": {"HSE06": 0.01}, "net_spin_μB": 0, "structure": "One Zn lies 3.63 Å beyond the sheet's outer plane of atoms, in a hollow, with 3 Te at 4.17 Å. No covalent bond's length joins the Zn to the sheet."}]}], "lowest_neutral_shapes_of_the_search": [{"method": "r²SCAN+rVV10, roughly, in the small cell", "above_the_lowest_eV": 0.0, "net_spin_μB": 0, "structure": "One Zn lies 2.85 Å beyond the sheet's outer plane of atoms, in line with a site of Mo along the normal, with 3 Te at 3.51 Å. No covalent bond's length joins the Zn to the sheet."}, {"method": "r²SCAN+rVV10, roughly, in the small cell", "above_the_lowest_eV": 0.03, "net_spin_μB": 0, "structure": "One Zn lies 3.06 Å beyond the sheet's outer plane of atoms, in a hollow, with 3 Te at 3.64 and 3.71 (×2) Å. No covalent bond's length joins the Zn to the sheet."}], "run_times": ["r²SCAN+rVV10 single point in our DFT code (36 atoms): 14 s on 4 vCPUs (AMD EPYC).", "r²SCAN+rVV10 rough relaxations of the search, up to eight in turn, in our DFT code, 18 runs (37 atoms): 51 to 3,100 s each on 4 vCPUs (AMD EPYC 9755).", "relaxations with a learned potential, and not DFT (37 atoms): 2 s on one shared H100.", "r²SCAN+rVV10 single point in our DFT code, 5 runs (108 to 109 atoms): 43 to 249 s each on 16 vCPUs (AMD EPYC, AMD EPYC 9755, Intel Xeon 6975P-C).", "r²SCAN+rVV10 relaxation in our DFT code, 14 runs (109 atoms): 124 to 1,007 s each on 16 vCPUs (AMD EPYC 9755, Intel Xeon 6975P-C).", "HSE06 single point in our DFT code (108 atoms): 14 s on one H100.", "HSE06 relaxation in our DFT code, 10 runs (109 atoms): 14 to 26 s each on one H100.", "HSE06 search for a lower electronic state in our DFT code, 5 runs (109 atoms): 60 to 68 s each on one H100.", "r²SCAN+rVV10 search for a lower electronic state in our DFT code, 6 runs (109 atoms): 470 to 2,176 s each on 16 vCPUs (AMD EPYC 9755, Intel Xeon 6975P-C, Intel Xeon Platinum 8488C).", "screened hybrid single point in our DFT code (108 atoms): 31 s on one H200.", "screened hybrid single point with a search for a lower electronic state in our DFT code, 3 runs (109 atoms): 56 to 159 s each on one H100.", "rev-vdW-DF2 single point in our DFT code (108 atoms): 26 s on 16 vCPUs (AMD EPYC).", "rev-vdW-DF2 relaxation with a search for a lower electronic state in our DFT code, 3 runs (109 atoms): 143 to 970 s each on 16 vCPUs (AMD EPYC 9755, Intel Xeon Platinum 8488C).", "r²SCAN+rVV10 spin–orbit single point in our DFT code (108 atoms): 15 s on one H200.", "r²SCAN+rVV10 spin–orbit single point with a search for a lower electronic state in our DFT code, 3 runs (109 atoms): 24 to 46 s each on one H100."]}